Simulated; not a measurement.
{"formula": "Ca4Ru6O19", "space_group": "I23", "property": "piezoelectric response", "method": {"name": "r²SCAN, from the Berry phases and stresses of strained cells, the Born charges and the vibrations at Γ, at 0 K, with those charges from Berry phases, and with the electronic permittivity in HSE06, in its magnetic order and averaged over that order's domains", "program": "dft", "known_error": "In our tests of r²SCAN on three crystals like wurtzite, d₃₃ was 2 to 20% from the measured one, and a soft crystal's coefficients, or those whose electrons' and atoms' parts largely cancel, can be much further off; none of those tests was on a magnet."}, "notes": ["Perturbation theory here doesn't take r²SCAN with spin, so the electronic permittivity, on which k² and g rest in part, is HSE06's. In our tests HSE06's electronic permittivity was 5% below the measured one in MnO, and 7 to 25% below PBEsol+U's in four oxides.", "The coefficients are the independent ones of one structural domain, in Voigt's notation, with x along a and y in the plane of a and b. e is for a held strain, and d for a free crystal. Both change sign in the inverted crystal.", "The remaining notes are on the crystal's structure and ground state.", "r²SCAN can choose the wrong magnetic order, or give one to a crystal that really has none."], "caution": "The crystal's structure or ground state is in some doubt; see the notes after the results.", "values": {"largest_longitudinal_e_C_per_m2": 0.63, "largest_longitudinal_d_pC_per_N": 14.9, "largest_shear_d_pC_per_N": 25.9, "size_of_hydrostatic_d_pC_per_N": 0.0, "largest_longitudinal_g_mV_m_per_N": 64.6, "largest_thickness_coupling_k2_percent": 1.3, "largest_shear_thickness_coupling_k2_percent": 6.1, "largest_clamped_film_e31f_C_per_m2": 0.95, "largest_harvesting_figure_GPa": 4.1, "e_C_per_m2": {"e14": -0.55}, "d_pC_per_N": {"d14": -25.9}, "elastic_constants_GPa": {"C11": 211, "C12": 54.6, "C44": 21.2}}, "structure": {"cell": {"a": 9.072}, "sites": [["Ca", "8c", 0.1437, 0.1437, 0.1437], ["Ru", "12e", 0.165, 0.5, 0], ["O", "2a", 0, 0, 0], ["O", "12d", 0.3622, 0, 0], ["O", "24f", 0.0095, 0.2846, 0.3288]], "relaxed_in": "r²SCAN", "starting_structure": "a calculated one from the Alexandria database"}, "ground_state": {"method": "r²SCAN", "program": "dft", "energy_above_hull_meV_per_atom": 60, "magnetic_order": "antiferromagnetic"}, "notes_on_the_results": {"notes": ["The longitudinal e is largest in size along [111], at −0.63 C/m². Of that, +0.10 comes from the electrons with the atoms held, and −0.73 from the atoms' shifts, to which the vibration at 123 cm⁻¹ (72% Ca and 19% Ru, by kinetic energy) gives −0.41.", "A plate's most nearly longitudinal thickness vibration has a coupling k² of up to 1.3%, with the plate's normal along [111]. Along it, the static permittivity with the cell held is 24.5, and the stiffness against stretching is 135 GPa. A shear thickness vibration's k² is up to 6.1%, with the normal along (x, y, z) = (0.71, 0.00, 0.71). Its motion is along (x, y, z) = (0.00, 1.00, 0.00), with an e of 0.55 C/m² in size and a stiffness at zero field of 21.2 GPa. The static permittivity along that normal is 24.5.", "In a film that its substrate holds in the plane, the transverse coefficient e₃₁,f, which is the charge on its faces for a stretch in the plane, is up to 0.95 C/m² in size, with the film's normal along (x, y, z) = (0.38, 0.38, 0.84). With that normal, e₃₁,f is +0.95 C/m² for a stretch along (x, y, z) = (0.71, −0.71, 0.00), against +0.33 for one across that. Of the +0.95, −0.15 comes from the electrons with the atoms held, and +1.10 from the atoms' shifts, to which the vibration at 123 cm⁻¹ (72% Ca and 19% Ru, by kinetic energy) gives +0.62. The harvesting figure e₃₁,f²/ε is up to 4.1 GPa, with the normal along (x, y, z) = (0.39, 0.39, 0.84), where the film's relative permittivity is 25.0.", "In size, the largest longitudinal d is 14.9 pC/N, along [111]. The largest voltage coefficient g of a plate with electrodes on its faces, which is d over the free crystal's permittivity, both along its normal, is 64.6 mV m/N, along [111]. The largest shear coefficient of any cut is 25.9 pC/N in size, with the field along [001], and the shear in the plane normal to the field. The crystal isn't polar, so an equal pressure on all sides gives no polarisation.", "For comparison, the crystal was relaxed again and calculated wholly in PBEsol, with a U of 3.5 eV on Ru. Its volume there is 0.9% smaller. Its gap on the k-mesh is then 0.66 eV. That gives a largest longitudinal e of 0.66 C/m² and d of 18.4 pC/N. That relaxation, and any run in PBEsol with phonons or Berry phases, count in this record's times, but not in its values.", "The remaining notes are on the crystal's structure and ground state.", "In its magnetic order, a distortion shifts atoms by up to 0.02 Å, which is averaged out in the structure that is given.", "Without a U, the gap in r²SCAN of a compound with moments on an open d shell can be several times too narrow.", "The ground state leaves out spin–orbit coupling, which is strong on Ru, and can change or remove the moments, and with them the order and any gap."]}, "run_times": {"this_property": ["r²SCAN finite-difference Γ-point phonons with their ground state (58 atoms, 54 k-points, spin-polarised): 2.1 h on 16 vCPUs (Intel Xeon).", "r²SCAN single point with Berry-phase polarisation, 64 runs (58 atoms, spin-polarised): from 64 s to 6.2 min (both of those: 4×4×4 k-mesh) on 16 vCPUs, summing to 4.2 h.", "HSE06 single point (58 atoms, 3×3×3 k-mesh, spin-polarised): 5.2 min on 16 vCPUs (Intel Xeon).", "HSE06 DFPT permittivity and Born charges with their ground state (58 atoms, 3×3×3 k-mesh, further k-points of its own for the field's response, spin-polarised): 46 min on 32 vCPUs (Intel Xeon).", "PBEsol+U single point, 3 runs (58 atoms, spin-polarised): from 25 s (3×3×3 k-mesh) to 55 s (4×4×4 k-mesh) on 16 vCPUs (AMD EPYC), summing to 2.0 min.", "PBEsol+U relaxation (58 atoms, 32 k-points, spin-polarised, 6 steps): 60 s on 16 vCPUs (AMD EPYC).", "PBEsol+U single point with band energies, 2 runs (58 atoms, 54 k-points, spin-polarised): 2.1 min (bands at 22 k-points) and 3.1 min (bands at 56 k-points) on 16 vCPUs (AMD EPYC).", "PBEsol+U DFPT Γ-point phonons, permittivity and Born charges with their ground state (58 atoms, 54 k-points, further k-points of its own for the field's response, spin-polarised): 46 min on 16 vCPUs (AMD EPYC).", "PBEsol+U single point with Berry-phase polarisation, 5 runs (58 atoms, 5×5×5 k-mesh, spin-polarised): 2.1 to 6.8 min each on 16 vCPUs (Intel Xeon), summing to 24 min.", "Together these used 147 vCPU-hours."]}}